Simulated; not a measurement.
{"formula": "CaLa6Y", "space_group": "P4/mmm", "property": "plasma frequency and Fermi velocity", "method": {"name": "r²SCAN", "program": "The DFT code and BoltzTraP2 26.3.1", "known_error": "In our tests on 28 metals, its plasma frequencies missed the measured ones by 13% in the median and were mostly too high, most of all in the magnets Fe and FeSn, at 1.7 and 2.6 times the measured."}, "notes": ["BoltzTraP2 interpolated the bands from 1624 irreducible k-points. The sums over the Fermi surface are at 300 K, without spin–orbit coupling. The plasma frequency is Drude's, unscreened. All electrons are taken to have one mean free path λ, which isn't calculated. Correlations that make electrons heavier are left out.", "These are the figures of the magnetic order that is given, and can change much with that order.", "The remaining notes are on the crystal's structure and ground state.", "r²SCAN can give a metal moments that are too large, or that the real one lacks, and can choose the wrong order."], "values": {"plasma_frequency_eV": 1.78, "rms_fermi_velocity_1e5_m_per_s": 2.57, "resistivity_times_mean_free_path_1e-16_ohm_m2": 44.6, "lowest_plasma_frequency_eV": 1.59, "highest_plasma_frequency_eV": 1.87, "resistivity_times_mean_free_path_along_best_axis_1e-16_ohm_m2": 40.8, "resistivity_times_mean_free_path_along_worst_axis_1e-16_ohm_m2": 54.9}, "structure": {"cell": {"a": 5.342, "c": 10.894}, "sites": [["Ca", "1a", 0, 0, 0], ["La", "1c", 0.5, 0.5, 0], ["La", "1d", 0.5, 0.5, 0.5], ["La", "4i", 0, 0.5, 0.2593], ["Y", "1b", 0, 0, 0.5]], "relaxed_in": "r²SCAN", "starting_structure": "a calculated one from the Alexandria database"}, "ground_state": {"method": "r²SCAN", "program": "dft", "energy_above_hull_meV_per_atom": 12, "magnetic_order": "antiferromagnetic"}, "notes_on_the_results": {"notes": ["The plasma frequency is 1.87 eV in the ab plane and 1.59 along c, with a root mean square of 1.78. On their own k-mesh, these sums have 0.71 states per eV and atom at the Fermi level.", "The resistivity times λ is 40.8 × 10⁻¹⁶ Ω m² in the ab plane and 54.9 along c, with a harmonic mean of 44.6."]}, "run_times": {"this_property": ["r²SCAN single point with band energies, 13 runs (16 atoms, 147 k-points, spin-polarised): from 44 s (bands at 20 k-points) to 4.0 min (bands at 541 k-points) on 16 vCPUs (AMD EPYC), summing to 34 min.", "BoltzTraP2, band interpolation and Boltzmann transport, 6 runs (16 atoms): from 3 s (30 bands, 20 irreducible k-points) to 36 s (32 bands, 1,624 irreducible k-points) on 4 vCPUs (AMD EPYC), summing to 61 s.", "Together these used 9.2 vCPU-hours."]}}